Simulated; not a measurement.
{"property": "capture of carriers at a defect's level", "host": "rhombohedral LaAlO₃", "formula": "LaAlO3", "space_group": "R-3c", "defect": "N on a site of O", "symbol": "N_O", "level": "(+3/+2)", "method": "Every value is calculated by DFT, and not measured, in our plane-wave PAW DFT code. Each is under its method's name: the screened hybrid HSE06; DD-r²SCAN, which is r²SCAN with a share of 1/ε∞ = 0.226 of unscreened exact exchange; the middle-range hybrid HISS; or plain r²SCAN, whose gap is too narrow. The cell has 160 sites, on r²SCAN's lattice, with one mean-value k-point and smooth cutoffs centred on 510 eV (HSE06 and HISS) and 540 eV (DD-r²SCAN and r²SCAN). Each charge's start came from a search of many sites, shapes and spins in r²SCAN and HSE06, on an earlier build. HSE06 relaxed those starts. To find two states that a downhill path joins, one charge's structure is then given the other charge and relaxed. Each method relaxed both states at those spins, and followed each along the line through the minima, with closed shells kept unpolarised. Lower electronic states were searched for at both minima's structures, and not at the other points. The points take a looser SCF tolerance than the default, which moved a test's energy by under 0.2 meV. Where the carrier leaves its orbital on the defect, the difference of the two curves is extended as a straight line. Levels have Kumagai and Oba's correction (Phys. Rev. B 89, 195205), and count from that method's own band edges. The ions beyond the cell are added, as a second vibration that a point charge displaces, to the relaxation energies, Huang–Rhys factors, light, barriers and cross-sections. Cross-sections follow Alkauskas, Yan and Van de Walle (Phys. Rev. B 90, 075202), on each method's anharmonic curves. All take HSE06's electron–phonon coupling with the bands within 26 meV of the edge, uncorrected for the cell's charge, and a point charge's Sommerfeld factor at HSE06's harmonic mean mass. That analysis is by our own code. There is no spin–orbit coupling, dispersion term, vibrational entropy or narrowing of the gap by vibrations.", "lab_check": {"result": "This kind missed most of the marks that were set before it was compared with measurements. Only its levels passed. The figures are HSE06's, mostly for Si, Ge and GaN, and no gate oxide or silicon nitride was checked.", "levels": "Passed in HSE06 and DD-r²SCAN, and missed in the other two. 55 of 57 were found, and missed by 0.13 eV on average (10% of the gap), and by up to 0.67. DD-r²SCAN's missed by 0.13, HISS's by 0.18 and r²SCAN's by 0.28. Differences within a host missed by 0.14 eV, which is 90% of their mean size, though those over 0.2 eV had the right sign in 93% of pairs. The only three in oxides (Ga₂O₃ and ZnO) were all about 0.4 eV too shallow (34 to 71% of their depth). HSE06's gaps of GaN and AlN are 8% too narrow, and the other hybrids' 5 to 16% too wide. Oxides' gaps may be further off.", "relaxation_energies": "Missed. 20 were too large by 0.17 eV on average (53% of the measured mean), as an offset and not a factor, and the other hybrids' were larger still. In GaN about 0.07 eV of that comes from how the measured ones are defined. Changes within a host were good to 28%, and those over 0.1 eV had the right sign in 96% of pairs. Ten phonon energies were 37% too low, largely as they leave out the ions beyond the cell.", "light": "Missed. All 16 energies were too low, by 0.45 eV on average (17%; DD-r²SCAN's missed by 12% and HISS's by 11%) and by up to 1.3 in ZnO, though changes over 0.2 eV within a host all had the right sign. Ten widths in GaN were within 11% on average, but their order was unreliable.", "cross_sections": "Missed badly. 30 of 44 got a value. The 16 that release under three times their relaxation energy were off by a median factor of 10, and by up to 10⁵. The other 14 were off by a median factor of about 6,000, and by up to 10¹⁰ or more, nearly all too low, as were all 7 at attractive centres.", "barriers": "Missed. The cross-sections' own had a value for only 11, which missed by 0.02 eV on average, or as much as their size. Of the 16 classical barriers on the curves, 8 were under 0.1 eV, and the rest were 0.12 to 2.3 eV. So a high barrier or a small cross-section here doesn't show that the real capture is slow."}, "known_error": "A random sample, of 69 levels of 25 defects, was repeated in HSE06 in a cell about twice as large, at one k-point. In gaps over 2 eV the levels moved by 0.3% of the gap on average, the relaxation energies by 1.5% of their mean and the barriers by 5% of theirs. In narrower gaps those were 1.3%, 7% and 27%, the last mostly in a few cases. Cross-sections typically moved under twofold, but at worst by over 10⁵ (in Ge). By the later, fuller set of those repeats, about one in nine distances between the minima, and one in seven Huang–Rhys factors, moved by 10% or more. Searching 26 crossings in all coordinates changed their barriers by about 20% of their mean, and lowered 5 by over 0.1 eV. In a small cell, VASP's HSE06 repeated 172 sums of the two relaxation energies to 0.3% of their mean in the wider gaps, and to 0.5% in the narrower. In one more it ended in another electronic state, and was 55% higher. A barrier that rests on an extended curve is rough. Searching 61 defects again, with three times the random moves, found a lower state at 7 of their 183 stable charges (4%).", "definitions": "Q is the mass-weighted distance along the straight line from the higher charge's minimum (x = 0) to the lower's (x = 1). A charge's relaxation energy is its energy at the other's structure above its own minimum. Its phonon energy is from the cell's curvature along Q about that minimum, and its Huang–Rhys factor counts the phonons in its relaxation. A barrier on the curves is the least classical energy at which the two states meet, with the carrier at its band's edge. Tunnelling or a crossing off the line can make a real activation energy far lower, and a repulsive centre's field adds to it. Marcus's is (released − λ)²/4λ, for the mean relaxation energy λ, where the two are within twofold. A capture is inverted if it releases more than the final charge's relaxation energy. Light's energies are vertical ones, between the level and that band's edge. They're given where they lie in the gap and both charges keep the carrier on the defect, and don't show that it glows. A width is at half height, for a Gaussian. It takes one vibration along the line for all those in the cell, and so is narrower than they would give wherever soft and stiff ones both take part. A cross-section is for direct capture by many phonons alone, into one final structure, and is the coefficient over √(3kT/m), with the density-of-states mass. It leaves out capture through excited or hydrogen-like states, other vibrations, Auger capture and light, so a real one can be far larger. The carrier is taken to be in its band, though many oxides trap holes by themselves. A host's atom between the sites, with an empty site beside it, has sometimes just swung aside by about 1 Å, with its bonds whole. A small v is a vacancy.", "notes_with_values_in_HSE06_unless_they_name_another_method": ["Some of these results are doubtful; see the notes after them."], "band_gap_eV": {"HSE06": 5.47, "DD-r²SCAN": 6.24, "HISS": 6.16, "r²SCAN": 4.39}, "level_above_valence_band_eV": {"HSE06": 4.4, "DD-r²SCAN": 4.88, "HISS": 5.08, "r²SCAN": 0.61}, "distance_between_the_minima_u½Å": {"HSE06": 3.32, "DD-r²SCAN": 3.25, "HISS": 3.37, "r²SCAN": 5.05}, "longest_move_of_an_atom_Å": {"HSE06": 0.31, "DD-r²SCAN": 0.31, "HISS": 0.31, "r²SCAN": 0.61}, "part_of_each_relaxation_energy_from_ions_beyond_the_cell_eV": 0.33, "states": [{"charge": 3, "net_spin_μB": 0, "structure_in_HSE06": "One N lies between the sites, with 2 O at 1.43 to 1.47 Å, 1 Al at 1.83 Å and 2 La at 2.42 to 2.66 Å. A 6-fold site of O is empty, 1.38 Å from the N. Of the host's other atoms, these have drawn apart: Al–O from 1.90 to 2.55 Å.", "relaxation_is_a_rough_one_from_an_extended_curve_in": "r²SCAN", "relaxation_energy_eV": {"HSE06": 1.38, "DD-r²SCAN": 1.42, "HISS": 1.49, "r²SCAN": 1.57}, "phonon_energy_meV": {"HSE06": 28, "DD-r²SCAN": 30, "HISS": 29, "r²SCAN": 54}, "Huang_Rhys_factor": {"HSE06": 41.0, "DD-r²SCAN": 41.0, "HISS": 44.0, "r²SCAN": 27.0}}, {"charge": 2, "net_spin_μB": 1, "structure_in_HSE06": "One N lies between the sites, with 2 O at 1.41 to 1.50 Å, 1 Al at 1.82 Å and 3 La at 2.43 to 3.21 Å. A 6-fold site of O is empty, 1.66 Å from the N. Of the host's other atoms, these have drawn apart: Al–O from 1.90 to 2.50 Å.", "relaxation_is_a_rough_one_from_an_extended_curve_in": "HSE06, DD-r²SCAN, HISS and r²SCAN", "relaxation_energy_eV": {"HSE06": 1.23, "DD-r²SCAN": 1.31, "HISS": 1.37, "r²SCAN": 4.16}, "phonon_energy_meV": {"HSE06": 29, "DD-r²SCAN": 30, "HISS": 30, "r²SCAN": 35}, "Huang_Rhys_factor": {"HSE06": 35.0, "DD-r²SCAN": 37.0, "HISS": 39.0, "r²SCAN": 110.0}}], "electron_capture": {"reaction": "N_O(+3) + e⁻ → N_O(+2)", "centre": "attractive", "energy_released_eV": {"HSE06": 1.07, "DD-r²SCAN": 1.36, "HISS": 1.08, "r²SCAN": 3.78}, "barrier_rests_on_an_extended_curve_in": "HSE06, DD-r²SCAN, HISS and r²SCAN", "barrier_on_the_curves_eV": {"HSE06": 0.01, "DD-r²SCAN": 0.0, "HISS": 0.02, "r²SCAN": 0.01}, "Marcus's_barrier_eV": {"HSE06": 0.01, "DD-r²SCAN": 0.0, "HISS": 0.02}, "absorbed_light_that_frees_the_carrier_eV": {"HSE06": 2.45, "DD-r²SCAN": 2.78, "HISS": 2.57}, "doubts_on_the_cross_section": "A value over 7.4e-14 cm² passes what s-wave scattering allows at 300 K, so it only shows that the capture is very fast.", "direct_multiphonon_cross_section_at_300_K_cm²": {"HSE06": 4.3e-13, "DD-r²SCAN": 5.2e-13, "HISS": 2.7e-13}, "its_range_among_the_hybrids_in_decades": 0.3, "in_HSE06": {"coupling_eV_per_u½Å": 0.048, "coupling_taken_at": "N_O(+2)", "Sommerfeld_factor_at_300_K": 14.0, "coefficient_at_300_K_cm³_per_s": 6.7e-06, "cross_section_cm²": {"150 K": 9.8e-13, "450 K": 2.6e-13}, "its_activation_energy_near_300_K_eV": -0.03}}, "hole_capture": {"reaction": "N_O(+2) + h⁺ → N_O(+3)", "centre": "repulsive", "energy_released_eV": {"HSE06": 4.4, "DD-r²SCAN": 4.88, "HISS": 5.08, "r²SCAN": 0.61}, "barrier_on_the_curves_eV": {"DD-r²SCAN": "over 2.5", "HISS": "over 2.5"}, "Marcus's_barrier_eV": {"HSE06": 1.83, "DD-r²SCAN": 2.26, "HISS": 2.32}, "emitted_light_eV": {"HSE06": 3.02, "DD-r²SCAN": 3.46, "HISS": 3.59}, "its_width_at_0_K_eV": {"HSE06": 0.55, "DD-r²SCAN": 0.56, "HISS": 0.57}, "doubts_on_the_cross_section": "In HSE06 the capture releases over three times its relaxation energy, where one vibration gives far too little, and other routes usually take over.", "direct_multiphonon_cross_section_at_300_K_cm²": {"HSE06": "under 1e-24", "DD-r²SCAN": "under 1e-24", "HISS": "under 1e-24"}, "in_HSE06": {"coupling_eV_per_u½Å": 0.0072, "coupling_taken_at": "N_O(+2)", "Sommerfeld_factor_at_300_K": 0.0014}}, "agreement_between_methods": {"the_level_lies": {"in the gap's upper half": "HSE06, DD-r²SCAN and HISS", "in the gap's lower half": "r²SCAN"}, "the_lower_barrier_on_the_curves_is": {"the electron's": "HSE06, DD-r²SCAN, HISS and r²SCAN"}, "the_electron's_capture_is": {"not inverted": "HSE06, HISS and r²SCAN", "inverted": "DD-r²SCAN"}, "the_hole's_capture_is": {"inverted": "HSE06, DD-r²SCAN and HISS", "not inverted": "r²SCAN"}, "range_of_λ_among_the_hybrids_as_percent_of_its_mean": 9}, "atoms_in_HSE06": {"orbital_that_takes_the_carrier": "By Löwdin's projections at x = 0.5 and one k-point, which can make like atoms differ, it has 21% on La3 (mostly d), 14% on Al2 (mostly p), 14% on La2 (mostly d), 9% on La4 (mostly d) and 5% on N1 (mostly s), and 3% on the half of the atoms that is furthest from the defect.", "bonds_and_near_distances_that_change_most_Å_from_+3_to_+2": ["La2–O1 2.729 → 2.960", "La5–N1 3.426 → 3.207", "O1–La5 2.791 → 2.574", "La6–O3 2.856 → 2.678", "La2–O9 2.660 → 2.831", "Al1–O1 2.270 → 2.432"], "columns": "atom | place at x = 0, in Å from the defect's middle | move to x = 1, in Å | moments at x = 0 and 1, in μB | Bader charges likewise", "nearest_atoms": ["N1 | 0.04 0.24 -0.65 | 0.04 0.16 -0.24 | 0.00 0.05 | -0.45 -0.48", "O1 | 0.10 1.38 -1.51 | 0.08 0.08 -0.29 | 0.00 0.03 | -1.02 -1.01", "O2 | 0.83 -0.79 -1.32 | 0.03 0.04 -0.11 | 0.00 0.01 | -1.00 -1.03", "Al1 | 1.81 0.54 -0.29 | -0.02 -0.03 0.03 | 0.00 0.06 | 2.56 2.55", "Al2 | -1.43 -1.25 1.82 | 0.06 0.04 -0.01 | 0.00 0.17 | 2.57 2.28", "La1 | -1.53 -1.29 -1.66 | 0.02 0.01 0.04 | 0.00 0.03 | 2.17 2.16", "O3 | -1.36 0.41 2.67 | -0.12 -0.04 0.17 | 0.00 0.04 | -1.60 -1.63", "O4 | 0.18 -1.69 2.68 | -0.06 -0.09 0.14 | 0.00 0.04 | -1.59 -1.63", "O5 | -1.10 -2.62 0.60 | -0.03 -0.05 0.02 | 0.00 0.03 | -1.60 -1.62", "O6 | 2.58 -0.63 0.72 | 0.05 -0.02 -0.03 | 0.00 0.02 | -1.62 -1.65", "La2 | -1.42 2.04 0.67 | 0.07 -0.12 0.03 | 0.00 0.14 | 2.20 2.13", "O7 | -2.70 -0.54 0.65 | 0.03 0.04 -0.01 | 0.00 0.02 | -1.60 -1.61", "O8 | 1.67 1.96 0.72 | -0.01 0.00 -0.01 | 0.00 0.01 | -1.62 -1.63", "La3 | 1.42 0.43 2.96 | -0.04 -0.05 -0.03 | 0.00 0.17 | 2.19 2.08", "La4 | 1.39 -2.81 0.67 | -0.04 0.04 0.02 | 0.00 0.08 | 2.21 2.17", "La5 | 1.37 0.42 -3.80 | 0.01 0.00 -0.02 | 0.00 0.00 | 2.22 2.21", "La6 | -1.31 -1.15 5.06 | 0.00 -0.01 -0.02 | 0.00 0.01 | 2.20 2.20", "O9 | -2.71 4.36 0.63 | -0.01 0.03 0.01 | 0.00 0.00 | -1.59 -1.59"]}, "curves_in_HSE06": {"columns": "x | Q in u½Å | the cell's energy in eV above its own minimum, of N_O(+3) | of N_O(+2). Brackets mark a point that the curve leaves out, as one charge's electrons are changing their state there or before it, and a dash one that wasn't obtained.", "points": ["-1.52 | -5.05 | 2.605 | –", "-1.13 | -3.74 | 1.405 | –", "-0.74 | -2.47 | 0.605 | –", "-0.36 | -1.21 | 0.143 | (1.003)", "0.00 | 0.00 | 0.000 | (0.806)", "0.25 | 0.83 | 0.066 | 0.536", "0.50 | 1.66 | 0.264 | 0.256", "0.75 | 2.49 | 0.593 | 0.067", "1.00 | 3.32 | 1.053 | 0.000", "1.36 | 4.53 | 1.965 | 0.155", "1.71 | 5.68 | 3.109 | 0.612", "2.06 | 6.85 | 4.548 | 1.410", "2.43 | 8.06 | 6.336 | 2.609"]}, "host_crystal": {"primitive_cell_Å": ["-2.6844 1.5498 4.3704", "-2.6844 -1.5498 -4.3704", "0.0000 -3.0997 4.3704"], "supercell_matrix": [[-1, 1, -1], [-1, 1, 3], [3, 1, -1]], "nearest_image_Å": 13.1, "means_over_directions_in_r²SCAN": {"optical_permittivity": 4.42, "static_permittivity": 27.1, "mean_longitudinal_optical_phonon_meV": 78}, "masses_of_one_band_and_valley_in_HSE06": {"electron": {"density_of_states": 0.57, "harmonic_mean": 0.56}, "hole": {"density_of_states": 2.6, "harmonic_mean": 1.6}}}, "notes_on_the_results": {"notes_with_values_in_HSE06_unless_they_name_another_method": ["In N_O(+3), N has left its site.", "This N_O(+2) lies 3.04 eV above the lowest that was found at that charge, and so is metastable. The level between the two charges' lowest states is at 1.36 eV from the valence band's edge.", "In N_O(+2), N has left its site.", "N_O(+2) is never the lowest charge (a negative U), by at least 0.02 eV: +3 and 0 are equal at 1.34 eV from the valence band's edge.", "In r²SCAN an atom ended over 0.25 Å from its start, so the values are for another structure than HSE06's.", "In r²SCAN an atom moves by over 0.6 Å, so one straight vibration describes the change only roughly."]}, "run_times": ["HSE06 relaxation and search for lower electronic states in our DFT code, 4 runs (160 atoms): 24 to 37 s each on one H100.", "HSE06 in our DFT code: both charges' relaxations, the points of both curves, and the searches for lower electronic states (160 atoms): 147 s on one H100.", "HSE06 relaxation of the perfect supercell, and band edges in the primitive cell, in our DFT code (160 atoms): 13 s on one H100.", "HSE06 electron–phonon couplings with the band edges in our DFT code (160 atoms): 107 s on one H100.", "DD-r²SCAN in our DFT code: both charges' relaxations, the points of both curves, and the searches for lower electronic states (160 atoms): 204 s on one H100.", "DD-r²SCAN relaxation of the perfect supercell, and band edges in the primitive cell, in our DFT code (160 atoms): 14 s on one H100.", "HISS in our DFT code: both charges' relaxations, the points of both curves, and the searches for lower electronic states (160 atoms): 236 s on one H100.", "HISS relaxation of the perfect supercell, and band edges in the primitive cell, in our DFT code (160 atoms): 25 s on one H100.", "r²SCAN in our DFT code: both charges' relaxations, the points of both curves, and the searches for lower electronic states (160 atoms): 1,269 s on 32 vCPUs (AMD EPYC 9755).", "r²SCAN relaxation of the perfect supercell, and band edges in the primitive cell, in our DFT code (160 atoms): 40 s on 32 vCPUs (Intel Xeon)."]}